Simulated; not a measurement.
{"formula": "K2PbP4O12", "space_group": "I-4", "property": "effective masses", "method": {"name": "r²SCAN without spin–orbit coupling or phonons, as the bare bands' conductivity masses, averaged over each edge's carriers at 300 K", "program": "The DFT code and BoltzTraP2 26.3.1"}, "notes": ["A carrier's mass is the harmonic mean over directions.", "The distance to the next band is the least at one k-point, among the states within 0.1 eV of the edge.", "Spin–orbit coupling on its heavy atoms can change the masses markedly.", "Coordinates of k are in the reciprocal axes of the conventional cell.", "The remaining notes are on the crystal's structure and ground state.", "The gap in r²SCAN is typically 20 to 30% too narrow, by our tests.", "With spin–orbit coupling a gap in r²SCAN is usually too narrow, so it needn't be nearer the real one than the gap without."], "caution": "Some of these results are doubtful; see the notes after them.", "values": {"electron_mass_mₑ": 3.0, "electron_masses_by_direction_mₑ": {"in the ab plane": 3.7, "along c": 2.2}, "electron_density_of_states_mass_mₑ": 7.5, "effective_density_of_conduction_states_at_300_K_per_cm3": 5.2e+20, "conduction_bottom_at": "zone-boundary point k = (0.5, 0.5, 0)", "distance_to_the_next_conduction_band_eV": 0.18, "hole_mass_mₑ": 1.9, "hole_masses_by_direction_mₑ": {"in the ab plane": 2.1, "along c": 1.7}, "hole_density_of_states_mass_mₑ": 1.8, "effective_density_of_valence_states_at_300_K_per_cm3": 5.9e+19, "valence_top_at": "zone-boundary point k = (0, 0, 1)", "distance_to_the_next_valence_band_eV": 0.87}, "structure": {"cell": {"a": 7.423, "c": 10.276}, "sites": [["K", "4e", 0, 0, 0.1729], ["Pb", "2c", 0, 0.5, 0.25], ["P", "8g", 0.1577, 0.2214, 0.5351], ["O", "8g", 0.0557, 0.8019, 0.562], ["O", "8g", 0.1105, 0.6959, 0.0381], ["O", "8g", 0.1919, 0.7578, 0.3348]], "relaxed_in": "r²SCAN", "starting_structure": "a calculated one from the Materials Cloud three-dimensional crystals database, as copied in the data set Massive Atomic Diversity"}, "ground_state": {"method": "r²SCAN", "program": "dft", "energy_above_hull_meV_per_atom": 0, "magnetic_order": "none"}, "notes_on_the_results": {"notes": ["The remaining notes are on the crystal's structure and ground state.", "Learned potentials relaxed some other structures of this formula and put them higher, and DFT didn't calculate them, so one may still be lower."], "on_the_method": {"known_error": "We have no test on bands as narrow as its electrons', whose masses depend strongly on the functional, and whose real carriers often hop as small polarons."}}, "run_times": {"this_property": ["r²SCAN single point with band energies (19 atoms, 3×3×3 k-mesh, bands at 32 k-points): 29 s on 4 vCPUs (AMD EPYC).", "r²SCAN single point with band energies, 4 runs (19 atoms, 3×3×3 k-mesh): from 23 s (bands at 320 k-points) to 33 s (bands at 224 k-points) on 16 vCPUs (AMD EPYC), summing to 1.8 min.", "BoltzTraP2, band interpolation and Boltzmann transport (19 atoms, 4 bands, 479 irreducible k-points): 4 s on 4 vCPUs (Intel Xeon).", "Together these used 31 vCPU-minutes."]}}